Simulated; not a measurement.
{"formula": "Y3NiZn2Al3", "space_group": "P-62m", "property": "relaxed structure and formation energy", "method": {"name": "r²SCAN", "program": "dft", "known_error": "On alloys and other crystals with few anions or none in our tests, it missed measured formation enthalpies by 0.05 eV per atom and volumes by 1.5% on average. Its competing phases and elements may have used any of our builds. Put on one zero, their energies agreed within 0.13 meV per atom in nine of ten, but about one magnetic run in fifty ended in another state."}, "notes": ["A learned potential took the relaxation's first steps, and DFT finished it. No distortion of lower symmetry was looked for, except any that an order of spins or orbitals brings, so the crystal may be unstable against one.", "The hull is built from a list of measured and predicted phases of these elements, in the same method. Most of those were relaxed by a learned potential and then loosely by DFT, which in a few left the potential's cell as it was.", "In our tests the cohesive energies of 22 transition metals missed by 0.4 eV per atom on average, and a compound carries its elements' errors in proportion.", "The states at the Fermi level are averaged over about 0.1 eV.", "Our list of phases has no other structure of this formula, so none was compared."], "values": {"formation_energy_eV_per_atom": -0.576, "energy_above_hull_meV_per_atom": 0, "cohesive_energy_eV_per_atom": 3.99, "band_gap_eV": 0.0, "states_at_fermi_level_per_eV_per_atom": 0.54, "unenhanced_sommerfeld_coefficient_mJ_per_K2_per_mol_of_atoms": 1.27, "density_g_per_cm3": 5.08, "volume_Å3_per_atom": 19.51, "magnetic_order": "none", "dimensions_of_bonding": 3, "is_polar": false, "nearest_neighbours_Å": {"Ni–Al": 2.6, "Zn–Al": 2.79, "Y–Ni": 2.83}, "neighbours": {"Y": "1 Ni at 2.83 Å, 4 Zn at 2.97 Å and 6 Al (4 at 3.21 and 2 at 3.31 Å)", "Ni": "6 Al at 2.60 Å and 3 Y at 2.83 Å", "Zn": "3 Al at 2.79 Å and 6 Y at 2.97 Å", "Al": "2 Ni at 2.60 Å, 2 Al at 2.76 Å, 2 Zn at 2.79 Å and 6 Y (4 at 3.21 and 2 at 3.31 Å)"}, "shortest_distances_of_other_pairs_Å": {"Y–Y": 3.7}, "lowest_mixture_of_other_formulas": [{"formula": "YNiAl2", "space_group": "Cmcm", "share_of_atoms": 0.444, "formation_energy_eV_per_atom": -0.681, "structure_is_from": "the Materials Project"}, {"formula": "YZn", "space_group": "Pm-3m", "share_of_atoms": 0.222, "formation_energy_eV_per_atom": -0.385, "structure_is_from": "the Materials Project"}, {"formula": "Y2Zn3Al", "space_group": "Cm", "share_of_atoms": 0.222, "formation_energy_eV_per_atom": -0.487, "structure_is_by_analogy": true}, {"formula": "YAl2", "space_group": "Fd-3m", "share_of_atoms": 0.111, "formation_energy_eV_per_atom": -0.581, "structure_is_from": "the Materials Project"}], "energy_above_that_mixture_meV_per_atom": -15}, "structure": {"cell": {"a": 7.024, "c": 4.11}, "sites": [["Y", "3f", 0.4033, 0, 0], ["Ni", "1a", 0, 0, 0], ["Zn", "2d", "1/3", "2/3", 0.5], ["Al", "3g", 0.7731, 0, 0.5]], "relaxed_in": "r²SCAN", "before_relaxation": {"source": "a guess, made by putting other elements into another crystal's structure, and relaxing or resizing it with learned potentials", "space_group": "P-62m", "cell": {"a": 6.996, "c": 4.127}, "sites": [["Y", "3f", 0.406, 0, 0], ["Ni", "1a", 0, 0, 0], ["Zn", "2d", "1/3", "2/3", 0.5], ["Al", "3g", 0.7715, 0, 0.5]]}}, "notes_on_the_results": {"notes": ["The formation energy is relative to hcp Y (ferromagnetic in r²SCAN, unlike the real metal; the moments lower that metal by about 40 meV per Y atom), ferromagnetic fcc Ni, hcp Zn and fcc Al.", "The relaxed crystal is itself among the listed phases, one built by analogy with a form of Y₃NiCu₂Al₃.", "No lower state came from starting with parallel or opposed spins."]}, "run_times": {"relaxation_and_ground_state": ["The learned potential PET-OMat, first guess at the structure, which DFT may not use (9 atoms): 14 s on 4 vCPUs (AMD EPYC).", "r²SCAN single point, 11 runs: from 9 s (9 atoms, 225 k-points, light settings) to 36 s (18 atoms, 5×5×5 k-mesh, spin-polarised, light settings) on 4 vCPUs (AMD EPYC), summing to 3.4 min.", "r²SCAN single point, 3 runs (18 atoms, spin-polarised, light settings): from 22 s (180 k-points) to 34 s (162 k-points) on 16 vCPUs (AMD EPYC), summing to 80 s.", "r²SCAN relaxation (9 atoms, 243 k-points, 6 steps): 20 s on 4 vCPUs (AMD EPYC).", "r²SCAN relaxation (9 atoms, 588 k-points, 6 steps): 16 s on 16 vCPUs (AMD EPYC).", "r²SCAN single point with band energies (9 atoms, 360 k-points, bands at 134 k-points): 13 s on 16 vCPUs (AMD EPYC).", "Together these used 45 vCPU-minutes."]}}